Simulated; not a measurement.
{"material": "amorphous Hf₆₀Ba₂₇Zr₇Si₆ oxide", "family": "amorphous high-κ oxides", "design": {"base": "Hf", "second": "Si", "second_percent": 6, "third": "Ba", "third_percent": 27, "fourth": "Zr", "fourth_percent": 7, "nitrogen": 0}, "nominal_atomic_percent": {"Ba": 9.89, "Hf": 21.98, "O": 63.37, "Si": 2.2, "Zr": 2.56}, "method": "One cell of this glass, which learned potentials quenched from the melt and DFT then relaxed. One cell's values scatter about the glass's. Springs kept the hot anions from pairing. So fast a quench leaves more disorder than a real glass has, and the composition may really crystallise or unmix. VASP then calculated the cells in r²SCAN+rVV10 at one k-point, without spin. A cell counts as relaxed if no force is over 0.15 eV/Å. A learned potential proposes how the ions follow a strain or a field, and directions in which it slides are pinned. That can leave one cell's modulus a fifth too high. The moduli are Voigt's averages, an upper bound. Neighbours are counted within 1.32 times the cation's usual distance to its three nearest anions, and their means are over the cations. The mean bond length averages each kind of bond's median. The formation energy is from the elements' crystals and molecules, whose runs had their own cutoff and k-meshes, with no correction. The electrons' responses are plain r²SCAN's. The spectrum is of independent electrons on a finer mesh, with the empty bands raised by HSE06's shift. Tauc's line is fitted where α is 30,000 to 200,000 per cm, and no gap is given where it ends well below the cells' lowest transitions. The index is at 633 nm, from ε∞ in a finite field, with that spectrum's dispersion.", "check_against_measurements": {"summary": "Against measurements on dense films and bulk glasses of oxides and oxynitrides, this method's mean error, and its root-mean-square error in a change, were: density 1% low and 5% (45 cases); Young's modulus 18% low and 21% (29 cases); index 1% high and 3% (34 cases); dielectric constant κ 3% low and 37% (76 cases); Tauc gap 13% low and 23% (31 cases, and 1 with no value). Over amorphous materials of all sorts, they were 1% high and 2% for 50 bond lengths, and 1% high and 13% for 53 coordination numbers. No formation energy or thermal conductivity was compared.", "properties": {"density": {"bar": "met", "least_change_taken_as_resolved": "12%"}, "Young's modulus": {"bar": "missed, with an error in a change of 21% (23% among films), against a bar of 11% and 64% for predicting no change", "least_change_taken_as_resolved": "26%"}, "refractive index": {"bar": "missed, with an error in a change of 4.1% among films, against a bar of 3.5% and 19% for predicting no change", "least_change_taken_as_resolved": "7%"}, "dielectric constant κ": {"bar": "missed, with an error in a change of 37% (45% among films), against a bar of 15% and 90% for predicting no change", "least_change_taken_as_resolved": "57%"}, "Tauc gap": {"bar": "missed, with an error in a change of 23%, against a bar of 9% and 39% for predicting no change", "least_change_taken_as_resolved": "26%"}, "mean bond length": {"bar": "missed, with an error in a change of 2.7% among films, against a bar of 2% and 22% for predicting no change", "least_change_taken_as_resolved": "4%"}, "mean coordination number": {"bar": "missed, with an error in a change of 13% (15% among films), against a bar of 10% and 69% for predicting no change", "least_change_taken_as_resolved": "17%"}}}, "atoms_in_the_cell": {"Ba": 10, "Hf": 22, "O": 64, "Si": 2, "Zr": 3}, "density_g_per_cm3": 7.348, "youngs_modulus_gpa": 90.827, "mean_coordination": 6.189, "mean_bond_length_angstrom": 2.282, "formation_energy_ev_per_atom": -3.586, "bulk_modulus_gpa": 88.088, "shear_modulus_gpa": 34.193, "failures": [], "structure_from_the_learned_potential": {"cubic_cell_side_angstrom": 11.479, "positions_angstrom": {"Ba": [[0.954, 8.807, 3.574], [1.375, 1.642, 2.9], [3.903, 0.195, 8.47], [7.528, 2.502, 6.163], [7.249, 4.398, 1.901], [10.985, 5.91, 0.713], [5.411, 7.319, 10.525], [0.179, 11.001, 11.049], [1.828, 6.865, 9.474], [2.007, 3.192, 10.242]], "Hf": [[3.784, 8.294, 6.681], [10.782, 3.806, 5.329], [7.995, 11.206, 8.765], [8.748, 8.541, 10.852], [5.726, 6.311, 4.635], [3.079, 5.566, 2.103], [9.239, 6.658, 4.837], [9.484, 10.681, 5.68], [6.163, 2.974, 9.432], [7.626, 5.776, 8.023], [11.282, 1.192, 7.818], [8.899, 8.982, 2.436], [4.262, 1.403, 0.629], [9.075, 2.016, 0.048], [4.54, 5.147, 7.316], [4.448, 3.041, 3.554], [1.798, 5.887, 5.443], [9.657, 0.804, 2.968], [2.79, 2.951, 6.416], [6.566, 9.446, 5.372], [9.906, 7.841, 8.115], [3.821, 11.081, 4.478]], "O": [[2.719, 3.67, 2.667], [3.368, 1.546, 5.053], [0.321, 8.23, 8.285], [6.379, 5.275, 6.387], [8.35, 9.065, 4.494], [7.993, 3.807, 8.489], [10.453, 10.552, 3.65], [5.772, 5.056, 9.053], [0.669, 11.034, 8.602], [6.154, 0.393, 0.823], [8.25, 2.004, 1.958], [11.335, 11.467, 6.14], [10.246, 7.426, 10.309], [2.168, 5.522, 0.378], [9.282, 0.587, 7.491], [4.27, 0.962, 2.79], [5.084, 3.017, 1.532], [9.67, 5.765, 8.253], [4.249, 4.025, 5.356], [8.143, 10.883, 2.284], [1.363, 3.772, 5.168], [4.411, 3.128, 7.774], [6.537, 1.154, 8.541], [4.655, 10.152, 6.138], [7.524, 6.372, 3.835], [4.478, 2.301, 10.337], [5.449, 8.18, 3.659], [10.878, 2.058, 9.665], [2.437, 4.94, 7.255], [7.249, 2.821, 11.018], [9.631, 3.952, 11.234], [8.498, 7.164, 6.645], [0.288, 4.902, 9.734], [5.824, 7.834, 6.204], [11.221, 5.893, 5.404], [1.842, 6.299, 3.435], [3.941, 7.412, 1.562], [2.779, 9.392, 8.009], [3.464, 9.712, 2.922], [6.372, 2.507, 3.887], [10.128, 7.47, 3.156], [4.136, 7.001, 8.227], [7.936, 7.805, 1.069], [6.825, 9.881, 10.446], [10.598, 2.331, 3.988], [5.556, 9.336, 1.212], [9.158, 9.503, 9.022], [10.467, 8.99, 6.331], [8.872, 0.403, 10.409], [9.027, 4.622, 4.961], [8.391, 0.637, 4.597], [1.746, 1.915, 7.747], [5.886, 10.887, 4.094], [1.802, 7.853, 6.024], [7.661, 7.212, 9.444], [7.63, 10.311, 6.797], [10.648, 1.216, 1.228], [2.136, 10.376, 5.274], [4.351, 10.915, 10.92], [4.96, 5.205, 3.078], [2.294, 1.293, 0.51], [10.015, 9.386, 0.782], [3.837, 6.47, 5.594], [10.574, 3.109, 7.155]], "Si": [[5.779, 10.481, 0.066], [4.589, 8.668, 2.359]], "Zr": [[0.933, 9.743, 7.01], [10.153, 4.006, 9.185], [6.646, 0.776, 2.821]]}}, "structure_relaxed_by_dft": {"cubic_cell_side_angstrom": 11.456, "positions_angstrom": {"Ba": [[0.949, 8.789, 3.545], [1.375, 1.57, 2.964], [3.89, 0.212, 8.448], [7.502, 2.517, 6.138], [7.218, 4.398, 1.826], [10.935, 5.909, 0.722], [5.423, 7.249, 10.578], [0.204, 10.99, 11.041], [1.826, 6.849, 9.457], [1.981, 3.183, 10.262]], "Hf": [[3.79, 8.272, 6.686], [10.759, 3.829, 5.322], [7.972, 11.176, 8.728], [8.741, 8.538, 10.807], [5.707, 6.278, 4.636], [3.061, 5.524, 2.107], [9.221, 6.687, 4.837], [9.474, 10.675, 5.661], [6.134, 2.956, 9.398], [7.612, 5.777, 8.006], [11.254, 1.195, 7.809], [8.876, 8.944, 2.414], [4.249, 1.38, 0.635], [9.071, 2.001, 0.013], [4.536, 5.144, 7.329], [4.439, 3.041, 3.558], [1.791, 5.887, 5.448], [9.648, 0.821, 2.942], [2.791, 2.951, 6.424], [6.563, 9.411, 5.363], [9.905, 7.826, 8.088], [3.839, 11.064, 4.466]], "O": [[2.677, 3.64, 2.71], [3.403, 1.546, 5.066], [0.345, 8.213, 8.241], [6.367, 5.263, 6.382], [8.35, 9.025, 4.474], [7.963, 3.795, 8.459], [10.451, 10.555, 3.644], [5.766, 5.044, 9.054], [0.656, 11.017, 8.588], [6.145, 0.38, 0.826], [8.241, 1.992, 1.931], [11.321, 0.021, 6.12], [10.239, 7.417, 10.253], [2.144, 5.485, 0.379], [9.263, 0.588, 7.468], [4.289, 0.979, 2.786], [5.009, 3.056, 1.492], [9.647, 5.756, 8.217], [4.257, 4.023, 5.366], [8.151, 10.851, 2.267], [1.359, 3.776, 5.195], [4.423, 3.118, 7.773], [6.511, 1.141, 8.506], [4.656, 10.12, 6.117], [7.504, 6.374, 3.832], [4.454, 2.276, 10.316], [5.405, 8.157, 3.673], [10.804, 2.04, 9.67], [2.445, 4.934, 7.262], [7.225, 2.792, 10.985], [9.581, 3.965, 11.204], [8.465, 7.18, 6.645], [0.28, 4.885, 9.693], [5.82, 7.8, 6.198], [11.194, 5.918, 5.406], [1.846, 6.284, 3.447], [3.902, 7.389, 1.571], [2.781, 9.399, 7.984], [3.452, 9.72, 2.891], [6.375, 2.536, 3.835], [10.116, 7.442, 3.13], [4.145, 7.0, 8.241], [7.908, 7.781, 1.04], [6.812, 9.85, 10.416], [10.573, 2.373, 3.956], [5.551, 9.297, 1.213], [9.139, 9.481, 8.983], [10.453, 8.976, 6.285], [8.855, 0.359, 10.388], [8.997, 4.644, 4.991], [8.374, 0.645, 4.572], [1.748, 1.924, 7.765], [5.897, 10.854, 4.081], [1.82, 7.865, 6.001], [7.656, 7.184, 9.455], [7.618, 10.293, 6.779], [10.639, 1.23, 1.206], [2.127, 10.394, 5.229], [4.33, 10.874, 10.903], [4.933, 5.182, 3.074], [2.277, 1.249, 0.549], [10.031, 9.329, 0.787], [3.833, 6.446, 5.608], [10.55, 3.103, 7.138]], "Si": [[5.765, 10.445, 0.063], [4.565, 8.646, 2.357]], "Zr": [[0.944, 9.736, 6.979], [10.112, 4.003, 9.156], [6.66, 0.769, 2.816]]}}, "run_times": ["melt and quench on the learned potential PET-MAD-S 1.6 (with VASP's single points, to correct its pressure), 6 runs (98 to 101 atoms): 10,487 to 12,619 s each on 4 vCPUs (AMD EPYC).", "r²SCAN+rVV10 relaxation in VASP, 6 runs (98 to 101 atoms): 521 to 2,295 s each on 16 vCPUs (AMD EPYC).", "r²SCAN response to a field in VASP, 4 runs (98 to 101 atoms): 1,405 to 2,961 s each on 16 vCPUs (AMD EPYC, Intel Xeon).", "r²SCAN+rVV10 force constants in VASP, 4 runs (98 to 101 atoms): 610 to 1,290 s each on 16 vCPUs (AMD EPYC, Intel Xeon).", "r²SCAN+rVV10 elastic constants in VASP, 6 runs (98 to 101 atoms): 1,413 to 4,052 s each on 16 vCPUs (AMD EPYC).", "HSE06 levels in VASP, 4 runs (98 to 101 atoms): 264 to 568 s each on 16 vCPUs (AMD EPYC).", "r²SCAN optical spectrum in VASP, 4 runs (98 to 101 atoms): 982 to 1,692 s each on 16 vCPUs (AMD EPYC)."]}